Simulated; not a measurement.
{"material": "Au₅Sn with Zn on 10 of 20 Au sites and Al on 1 of 4 Sn sites", "family": "alloyed compounds of solder joints and wire bonds", "design": {"compound": "Au5Sn", "pad_additive": "Zn", "pad_percent": 50, "solder_additive": "Al", "solder_percent": 10}, "formula": "Au10Zn10Sn3Al", "started_from": "a measured structure of the plain compound (Osada et al., Transactions of the Japan Institute of Metals, 1974; Crystallography Open Database 1510571)", "space_group_of_that_start": "R32", "method": "r²SCAN, at 0 K, with the cell and atoms relaxed and without spin–orbit coupling", "check_against_measurements": {"summary": "For plain compounds the change of volume passed its check against diffraction, where differences between two missed by 1.6 percentage points (root mean square, 106 crystals), or 2.1 for those of Fe and Co (19). So did an additive's effect on it in alloys without Fe or Co, missing by 0.8 in 10 series. The heat was compared with calorimetry on 52 crystals, and on 11 additions, whose effects it missed by 3.7 kJ for each mole of atoms, against a bar of 2.5, and the energy above rivals is unchecked.", "properties": {"change of volume": {"bar": "missed, with an error in an additive's effect of 1.01 percentage points in alloys with Fe or Co, the only ones that missed, against a bar of 1 and 1.7 for predicting no change", "least_change_taken_as_resolved": "2.2 percentage points"}, "heat of reaction": {"bar": "missed, with an error in a change of 11 kJ for each mole of atoms, against a bar of 8 and 27 for predicting no change", "least_change_taken_as_resolved": "11.1 kJ/mol of atoms"}}}, "warnings": "The compound is in the lowest of the ordered structures that were tried, which isn't always the one that is known, and it may form only when hot or under pressure. Most measured compounds of Cu, Ni, Fe and Co give out more heat than is calculated, so a positive heat needn't mean that one doesn't form. The rivals are the elements and a list of binary compounds, calculated in the same way, with no solid solutions or ternary compounds. Phonons aren't tested.", "volume_change_on_forming_from_the_solid_elements_percent": 2.95, "heat_of_formation_kJ_per_mole_of_atoms": -15.29, "energy_above_its_rivals_kJ_per_mole_of_atoms": 6.03, "rivals_lowest_mixture_by_shares_of_the_atoms": {"AuAl2": 0.062, "AuSn2": 0.188, "AuZn": 0.583, "AuZn3": 0.167}, "largest_move_of_an_atom_on_relaxing_angstrom": 1.61, "largest_strain_of_the_cells_shape_percent": 19.2, "passes_the_test_of_stability": false, "test_of_stability": "On relaxing, no atom moves by over 0.6 Å and the cell's shape strains by at most 12%. The crystal also lies at most 5 kJ for each mole of atoms above its rivals, or, if the compound without additives already lies above its own rivals, at most 5 kJ more than that.", "volume_cubic_angstrom_per_atom": 17.942, "density_g_per_cm3": 11.594, "structure_before_relaxing": {"cell_angstrom": [[7.6174, 0.0, 0.0], [0.7353, 7.5818, 0.0], [3.441, 3.1235, 7.5524]], "symbols": ["Au", "Au", "Au", "Au", "Zn", "Sn", "Zn", "Au", "Zn", "Au", "Zn", "Sn", "Zn", "Zn", "Au", "Zn", "Au", "Sn", "Zn", "Au", "Au", "Zn", "Zn", "Al"], "fractional_positions": [[0.25395, 0.25395, 0.8307], [0.24605, 0.24605, 0.1693], [0.58685, 0.41315, 0.5], [0.33158, 0.66842, 0.66315], [0.58158, 0.41842, 0.83685], [0.75, 0.75, 0.5], [0.75395, 0.75395, 0.8307], [0.74605, 0.74605, 0.1693], [0.08685, 0.91315, 0.5], [0.83158, 0.16842, 0.66315], [0.08158, 0.91842, 0.83685], [0.25, 0.25, 0.5], [0.50395, 0.00395, 0.3307], [0.49605, 0.99605, 0.6693], [0.83685, 0.16315, -0.0], [0.58158, 0.41842, 0.16315], [0.83158, 0.16842, 0.33685], [0.0, 0.5, -0.0], [0.00395, 0.50395, 0.3307], [0.99605, 0.49605, 0.6693], [0.33685, 0.66315, -0.0], [0.08158, 0.91842, 0.16315], [0.33158, 0.66842, 0.33685], [0.5, -0.0, -0.0]]}, "structure_after_relaxing": {"cell_angstrom": [[7.045, -0.6109, 0.5691], [0.0062, 7.3577, -0.5186], [3.5859, 2.3082, 8.4113]], "symbols": ["Au", "Au", "Au", "Au", "Zn", "Sn", "Zn", "Au", "Zn", "Au", "Zn", "Sn", "Zn", "Zn", "Au", "Zn", "Au", "Sn", "Zn", "Au", "Au", "Zn", "Zn", "Al"], "fractional_positions": [[0.24402, 0.17862, 0.9202], [0.33566, 0.18136, 0.19072], [0.65595, 0.32991, 0.46804], [0.26715, 0.75677, 0.62472], [0.606, 0.39947, 0.86915], [0.67717, 0.71174, 0.42572], [0.70973, 0.76577, 0.77955], [0.73535, 0.78326, 0.10168], [0.05434, 0.95929, 0.4945], [0.82976, 0.15373, 0.69003], [0.04161, 0.95573, 0.81699], [0.22854, 0.3639, 0.63476], [0.48688, 0.06297, 0.38845], [0.46998, 1.00515, 0.69676], [0.7923, 0.19518, 0.02778], [0.60867, 0.42886, 0.20575], [0.89777, 0.08248, 0.29454], [0.08363, 0.53938, -0.05095], [0.07696, 0.3847, 0.35234], [0.91729, 0.57515, 0.57626], [0.37236, 0.60915, 0.0701], [0.0915, 0.84347, 0.12429], [0.30104, 0.75183, 0.32053], [0.51629, -0.01765, -0.02191]]}, "additives_sites": "One ordered arrangement, the lowest that the learned potential PET-MAD found on relaxing candidates. It also gave the starting volume.", "run_times": ["search of arrangements with the learned potential PET-MAD (24 atoms): 492 s on 16 vCPUs (AMD EPYC).", "r²SCAN relaxation of the cell (24 atoms): 1,803 s on 16 vCPUs (AMD EPYC).", "r²SCAN relaxation of the cell (24 atoms): 2,872 s on 60 vCPUs (Intel Xeon).", "r²SCAN bands in the DFT code (24 atoms): 161 s on 60 vCPUs (Intel Xeon)."]}